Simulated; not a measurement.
{"formula": "GeV4Te4S4", "space_group": "F-43m", "property": "band gap", "method": {"name": "HSE06, without phonons or spin–orbit coupling, but for the values that name the coupling", "program": "dft", "known_error": "In our tests on 44 magnetic insulators of 3d metals, HSE06 missed the measured gap, mostly an edge of absorption, by 0.7 eV on average, and was usually too wide."}, "notes": ["Whether the gap is direct is judged in the zone of the magnetic cell, which is twice as large as the crystal's primitive cell and folds its bands.", "HSE06 can open a false gap in a magnetic chalcogenide, pnictide or intermetallic compound of V, Cr, Fe, Co or Ni that is really a metal, or make a real gap far too wide: in one of our tests three times the measured one.", "That is with the moments along c, and is only an estimate, since a magnet's band edges may be other states in the two methods.", "The remaining notes are on the crystal's structure and ground state.", "r²SCAN can choose the wrong magnetic order, or give one to a crystal that really has none."], "caution": "Some of these results are doubtful; see the notes after them.", "structure": {"cell": {"a": 10.773}, "sites": [["Ge", "4a", 0, 0, 0], ["V", "16e", 0.402, 0.402, 0.402], ["Te", "16e", 0.1372, 0.1372, 0.1372], ["S", "16e", 0.6158, 0.6158, 0.6158]], "relaxed_in": "r²SCAN", "starting_structure": "a calculated one, made by putting other elements into a structure from the Materials Project or the Crystallography Open Database and relaxing it with the learned potential PET-OMat"}, "values": {"band_gap_eV": 0.27, "gap_type": "direct", "least_direct_gap_eV": 0.27, "band_gap_with_spin_orbit_eV": 0.23}, "ground_state": {"method": "r²SCAN", "program": "dft", "energy_above_hull_meV_per_atom": 68, "band_gap_eV": 0.12, "band_gap_with_spin_orbit_eV": 0.08, "magnetic_order": "antiferromagnetic"}, "notes_on_the_results": {"notes": ["HSE06's state is the lower of two that were found with the d or f orbitals filled differently, by 18 meV per atom.", "The gap with spin–orbit coupling is HSE06's, less the 0.04 eV that the coupling takes from the gap in r²SCAN on this structure.", "The coupling changes the ground state's gap, and its direct gaps on average, by so little that the bands are taken not to be inverted by it.", "The remaining notes are on the crystal's structure and ground state.", "In its magnetic order, a distortion strains the crystal by up to 1.1% and shifts atoms by up to 0.02 Å, which is averaged out in the structure that is given.", "The ground state's band edges weren't searched for again with spin–orbit coupling, so its gap with that may be too wide.", "Calculated moments can open a gap as narrow as this crystal's in one that is really a metal, as r²SCAN's do in TaSe₂, though a real gap may also be wider."]}, "run_times": {"this_property": ["HSE06 single point with band energies, 5 runs (26 atoms, 18 k-points, spin-polarised): from 9.3 min to 31 min (both of those: bands at 5 k-points) on 32 vCPUs, summing to 92 min.", "PBEsol+U single point, 3 runs (26 atoms, 4 k-points, spin-polarised): 12 to 22 s each on 4 vCPUs, summing to 52 s.", "PBEsol+U search for the lowest filling of the orbitals (26 atoms, 4 k-points, spin-polarised, light settings): 10 min on 4 vCPUs (Intel Xeon 6975P-C).", "PBEsol+U single point (26 atoms, 4 k-points, spin-polarised): 16 s on 4 vCPUs (Intel Xeon 6975P-C).", "Together these used 50 vCPU-hours."]}}